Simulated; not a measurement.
{"formula": "LaZnGa3", "space_group": "I4mm", "property": "plasma frequency and Fermi velocity", "method": {"name": "r²SCAN", "program": "The DFT code and BoltzTraP2 26.3.1", "known_error": "In our tests on 28 metals, its plasma frequencies missed the measured ones by 13% in the median and were mostly too high, most of all in the magnets Fe and FeSn, at 1.7 and 2.6 times the measured."}, "notes": ["BoltzTraP2 interpolated the bands from 3562 irreducible k-points. The sums over the Fermi surface are at 300 K, without spin–orbit coupling. The plasma frequency is Drude's, unscreened. All electrons are taken to have one mean free path λ, which isn't calculated. Correlations that make electrons heavier are left out."], "structure": {"cell": {"a": 4.353, "c": 10.473}, "sites": [["La", "2a", 0, 0, 0], ["Zn", "2a", 0, 0, 0.3792], ["Ga", "2a", 0, 0, 0.6132], ["Ga", "4b", 0, 0.5, 0.252]], "relaxed_in": "r²SCAN", "starting_structure": "a calculated one from the Alexandria database"}, "values": {"plasma_frequency_eV": 4.1, "rms_fermi_velocity_1e5_m_per_s": 7.41, "resistivity_times_mean_free_path_1e-16_ohm_m2": 23.9, "lowest_plasma_frequency_eV": 2.85, "highest_plasma_frequency_eV": 4.6, "resistivity_times_mean_free_path_along_best_axis_1e-16_ohm_m2": 20.1, "resistivity_times_mean_free_path_along_worst_axis_1e-16_ohm_m2": 38.4}, "ground_state": {"method": "r²SCAN", "program": "dft", "energy_above_hull_meV_per_atom": 0, "magnetic_order": "none"}, "notes_on_the_results": {"notes": ["The plasma frequency is 4.60 eV in the ab plane and 2.85 along c, with a root mean square of 4.10. On their own k-mesh, these sums have 0.23 states per eV and atom at the Fermi level.", "The resistivity times λ is 20.1 × 10⁻¹⁶ Ω m² in the ab plane and 38.4 along c, with a harmonic mean of 23.9."]}, "run_times": {"this_property": ["r²SCAN single point with band energies, 6 runs (5 atoms, 512 k-points): from 15 s (bands at 89 k-points) to 32 s (bands at 320 k-points) on 4 vCPUs (AMD EPYC), summing to 2.3 min.", "r²SCAN single point with band energies, 3 runs (5 atoms, 512 k-points): from 21 s (bands at 444 k-points) to 45 s (bands at 3,562 k-points) on 16 vCPUs (AMD EPYC), summing to 89 s.", "BoltzTraP2, band interpolation and Boltzmann transport, 4 runs (5 atoms, 3 bands): from 6 s (89 irreducible k-points) to 16 s (1,224 irreducible k-points) on 4 vCPUs (AMD EPYC), summing to 37 s.", "BoltzTraP2, band interpolation and Boltzmann transport (5 atoms, 3 bands, 3,562 irreducible k-points): 59 s on 32 vCPUs (Intel Xeon).", "Together these used 67 vCPU-minutes."]}}